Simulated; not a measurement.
{"formula": "EuB3O6", "space_group": "C2/c", "property": "effective masses", "method": {"name": "r²SCAN without spin–orbit coupling or phonons, as the bare bands' conductivity masses, averaged over each edge's carriers at 300 K", "program": "The DFT code and BoltzTraP2 26.3.1", "known_error": "Our tests don't cover masses that fail their checks, or that are from a gap under 0.1 eV."}, "notes": ["Carrier masses, by BoltzTraP2 on the DFT code's bands in r²SCAN without spin–orbit coupling, whose gap is 0.05 eV. They are averaged over the carriers in all of a band edge's valleys at 300 K, with one relaxation time. Below, k is in the reciprocal axes of the conventional cell. The figures in these notes are only a guide, and aren't given as values.", "Values are capped at 50 mₑ. A heavier mass is only rough, and the interpolation's noise can make it far too light.", "The remaining notes are on the crystal's structure and ground state.", "r²SCAN puts Eu's filled 4f levels too high, which narrows the gap of a compound of divalent Eu or closes it, and its volume can be 5% too small. It also binds trivalent Eu too weakly, by about 0.6 eV for each Eu atom beyond its usual error, in our test against measurement.", "Beside the open 4f shell of trivalent Ce, Eu or Yb, the gap in r²SCAN usually opens at the 4f levels, and was 4 to 8 times too narrow in our tests on five oxides.", "r²SCAN can choose the wrong magnetic order, or give one to a crystal that really has none."], "caution": "Some of these results are doubtful; see the notes after them.", "structure": {"cell": {"a": 9.807, "b": 8.146, "c": 6.275, "beta": 126.86}, "sites": [["Eu", "4e", 0, 0.2147, 0.25], ["B", "4e", 0, 0.7717, 0.25], ["B", "8f", 0.2326, 0.4339, 0.0935], ["O", "8f", 0.1005, 0.323, 0.9946], ["O", "8f", 0.1027, 0.1219, 0.7062], ["O", "8f", 0.2146, 0.4102, 0.5159]], "relaxed_in": "r²SCAN", "starting_structure": "a measured one from the Crystallography Open Database"}, "values": {"electron_mass_mₑ": null, "hole_mass_mₑ": null}, "ground_state": {"method": "r²SCAN", "program": "dft", "energy_above_hull_meV_per_atom": 19, "magnetic_order": "ferromagnetic", "kind_of_order_is_decided_in_this_method": false}, "notes_on_the_results": {"notes": ["Electrons, whose edge lies at the zone-boundary point k = (0, 1, 0): 12.2 mₑ normal to the bc plane, 87 along c and 120 along b, with a harmonic mean of 29.5. Their density-of-states mass, that of one band with both spins which would hold as many carriers as all their valleys do, is 17.8 mₑ. At the edge's own wavevector, the next band of its spin lies 0.11 eV higher. Among the states within 0.1 eV of the edge, that vertical distance falls to zero. The other spin's edge lies about 3.90 eV higher.", "Holes, whose edge lies at the zone-boundary point k = (0, 1, 0): 1.38 mₑ at 4° from the normal to the bc plane, 1.97 at 4° from c and 4.52 along b, with a harmonic mean of 2.07. Their density-of-states mass, that of one band with both spins which would hold as many carriers as all their valleys do, is 1.38 mₑ. At the edge's own wavevector, the next band of its spin lies 0.32 eV lower. Among the states within 0.1 eV of the edge, that vertical distance falls to about 0.26 eV. The other spin's edge lies about 0.34 eV lower.", "With a gap under 0.1 eV the masses are unsure, since a slight error in the levels could close it, or change a light mass greatly.", "The remaining notes are on the crystal's structure and ground state.", "Its Eu has a moment of about 6 μB, which marks it as trivalent, or nearly so. The real trivalent ion has no moment in its ground state, since its orbital moment, which is left out here, cancels its spin. r²SCAN also puts its one empty majority-spin 4f level at or just above the Fermi level, which closes any real gap or makes it far too narrow.", "The magnetic order is undecided, since the lowest states are too close to rank with confidence."]}, "run_times": {"this_property": ["r²SCAN single point with band energies, 5 runs (20 atoms, 448 k-points, spin-polarised): from 26 s (bands at 1 k-point) to 46 s (bands at 281 k-points) on 16 vCPUs (AMD EPYC), summing to 3.2 min.", "BoltzTraP2, band interpolation and Boltzmann transport (20 atoms, 5 bands, 333 irreducible k-points): 5 s on 4 vCPUs (AMD EPYC).", "Together these used 51 vCPU-minutes."]}}